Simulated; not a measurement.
{"formula": "Hf4Rh2In5", "space_group": "P2/m", "property": "plasma frequency and Fermi velocity", "method": {"name": "r²SCAN", "program": "The DFT code and BoltzTraP2 26.3.1", "known_error": "In our tests on 28 metals, its plasma frequencies missed the measured ones by 13% in the median and were mostly too high, most of all in the magnets Fe and FeSn, at 1.7 and 2.6 times the measured."}, "notes": ["BoltzTraP2 interpolated the bands from 1800 irreducible k-points. The sums over the Fermi surface are at 300 K, without spin–orbit coupling. The plasma frequency is Drude's, unscreened. All electrons are taken to have one mean free path λ, which isn't calculated. Correlations that make electrons heavier are left out."], "values": {"plasma_frequency_eV": 3.43, "rms_fermi_velocity_1e5_m_per_s": 4.96, "resistivity_times_mean_free_path_1e-16_ohm_m2": 22.4, "lowest_plasma_frequency_eV": 2.15, "highest_plasma_frequency_eV": 4.47, "resistivity_times_mean_free_path_along_best_axis_1e-16_ohm_m2": 13.7, "resistivity_times_mean_free_path_along_worst_axis_1e-16_ohm_m2": 50.7}, "structure": {"cell": {"a": 7.582, "b": 3.253, "c": 9.283, "beta": 93.99}, "sites": [["Hf", "2m", 0.2922, 0, 0.566], ["Hf", "2m", 0.3085, 0, 0.1472], ["Rh", "2n", 0.4175, 0.5, 0.3616], ["In", "1b", 0, 0.5, 0], ["In", "2n", 0.0348, 0.5, 0.3313], ["In", "2n", 0.3459, 0.5, 0.8629]], "relaxed_in": "r²SCAN", "starting_structure": "a calculated one, made by putting other elements into a structure from the Materials Project or the Crystallography Open Database and relaxing it with the learned potential PET-OMat"}, "ground_state": {"method": "r²SCAN", "program": "dft", "energy_above_hull_meV_per_atom": 20, "magnetic_order": "none"}, "notes_on_the_results": {"notes": ["The plasma frequency is 4.47 eV along b, 3.28 at 15° from [101] and 2.15 at 22° from a, with a root mean square of 3.43. On their own k-mesh, these sums have 0.38 states per eV and atom at the Fermi level.", "The resistivity times λ is 13.7 × 10⁻¹⁶ Ω m² along b, 24.5 at 13° from [101] and 50.7 at 24° from a, with a harmonic mean of 22.4."]}, "run_times": {"this_property": ["r²SCAN single point with band energies, 8 runs (11 atoms, 192 k-points): from 17 s (bands at 95 k-points) to 43 s (bands at 900 k-points) on 16 vCPUs (AMD EPYC), summing to 3.8 min.", "BoltzTraP2, band interpolation and Boltzmann transport, 4 runs (11 atoms, 7 bands): from 3 s (95 irreducible k-points) to 18 s (1,800 irreducible k-points) on 4 vCPUs (Intel Xeon), summing to 30 s.", "Together these used 63 vCPU-minutes."]}}